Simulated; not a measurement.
{"formula": "In2VBr5", "space_group": "Fmm2", "property": "one free layer's structure and bands, and the energy to peel it off the crystal", "method": {"name": "r²SCAN+U+rVV10 (U = 1 eV on V)", "program": "dft", "known_error": "Layers with moments or a Hubbard U are all but untested against measurement, and in our tests of r²SCAN+rVV10 on others its exfoliation energies lay within the wide scatter of measurements for three crystals and 35% under the one measurement for a fourth, the gaps of 11 monolayers were on average a fifth narrower than tunnelling spectra give on a substrate (which itself narrows them), and the ionisation energies of three dichalcogenides were within 0.15 eV of the usual values on a substrate, so that with the narrow gaps their affinities came out 0.4 to 0.6 eV too large, while wide-gap BN's ionisation energy was 1.5 eV too small."}, "notes": ["Energies are for each Å² that the layer has in the crystal.", "A layer's two faces differ, and the crystal's layers all point one way, so the free layer's energy includes that of the field across it, which the crystal lacks.", "The gap is called direct or indirect in the zone of the layer's magnetic cell.", "X lies along the layer's a, and Y along its b.", "The layer is polar, so its ionisation energies and affinities are for its lower face and then its upper one, by the heights in its structure.", "The layer's gap and levels depend on the Hubbard U, and on the program: in our tests on three such layers, two programs' gaps differed by 0.03 to 0.5 eV.", "The layer's values leave out spin–orbit coupling.", "The free layer keeps the order of spins that it has within the crystal, and no other was tried.", "The shortest contact between the crystal's layers is Br–Br.", "The layer was relaxed with about 14 Å of vacuum between its images, keeping its symmetry, and wasn't tested for distortions or unstable vibrations.", "The space group and the ground state are the bulk crystal's, as are the sizes of the errors in the later notes, though their warnings about the method hold for the layer too.", "The remaining notes are on the crystal's structure and ground state.", "In our tests on five chlorides and bromides, the gap in r²SCAN with a U was up to 1.5 eV too narrow.", "r²SCAN+U+rVV10 can choose the wrong magnetic order, or give one to a crystal that really has none."], "caution": "Some of these results are doubtful; see the notes after them.", "values": {"exfoliation_energy_meV_per_Å2": null, "layer_band_gap_eV": null, "layer_spacing_in_the_crystal_Å": 4.91, "shortest_contact_between_layers_Å": 3.4}, "structure": {"free_layer": {"layer_group_in_its_standard_setting": "cmm2", "cell": {"a": 8.77, "b": 12.12, "gamma": 90.0}, "columns": ["element", "x", "y", "height_Å", "moment_within_its_sphere_μB"], "atoms": [["In", 0.25, 0.25, -2.202, 0.0], ["In", 0.25, 0.75, -2.202, 0.0], ["In", 0.75, 0.25, -2.202, 0.0], ["In", 0.75, 0.75, -2.202, 0.0], ["V", 0.0, 0.0, -0.121, -1.78], ["V", 0.5, 0.5, -0.121, 1.78], ["Br", 0.2489, 0.5, -1.222, -0.03], ["Br", 0.2511, 0.0, -1.222, 0.03], ["Br", 0.7489, 0.0, -1.222, 0.03], ["Br", 0.7511, 0.5, -1.222, -0.03], ["Br", 0.0, 0.2174, -0.228, 0.01], ["Br", 0.0, 0.7826, -0.228, 0.01], ["Br", 0.5, 0.2826, -0.228, -0.01], ["Br", 0.5, 0.7174, -0.228, -0.01], ["Br", 0.0, 0.0, 2.202, 0.05], ["Br", 0.5, 0.5, 2.202, -0.05]], "relaxed_in": "r²SCAN+U+rVV10 (U = 1 eV on V)"}, "bulk_crystal": {"cell": {"a": 10.308, "b": 10.934, "c": 9.82}, "sites": [["In", "8b", 0.25, 0.25, 0], ["V", "4a", 0, 0, 0.2322], ["Br", "4a", 0, 0, 0.4709], ["Br", "8c", 0, 0.2338, 0.2025], ["Br", "8d", 0.229, 0, 0.1674]], "relaxed_in": "r²SCAN+U+rVV10 (U = 1 eV on V)", "starting_structure": "a calculated one from the Alexandria database"}}, "ground_state": {"method": "r²SCAN+U+rVV10", "program": "dft", "energy_above_hull_meV_per_atom": 180, "magnetic_order": "antiferromagnetic"}, "notes_on_the_results": {"notes": ["The state of the free layer is in doubt, since its cell was still changing at our limit on its steps. So the relaxed layer's figures are unreliable, and none is given as a value. Its structure is given as its runs left it.", "Where the edges lie is less sure than the gap, since other valleys may come close.", "The layer's gap in HSE06 isn't given, since that is set up only for a layer with a gap of its own whose two faces' vacuum levels differ by under 0.5 eV.", "The cell given is the layer's magnetic one, with 2 times the area of its chemical cell.", "The remaining notes are on the crystal's structure and ground state.", "The crystal's relaxation moved far from the starting structure."]}, "run_times": {"this_property": ["r²SCAN+U+rVV10 single point, 9 runs (16 atoms, spin-polarised): from 8 s (54 k-points) to 49 s (9 k-points, cell with vacuum) on 16 vCPUs, summing to 4.6 min.", "r²SCAN+U+rVV10 single point (16 atoms, 6 k-points, spin-polarised, cell with vacuum): 92 s on 4 vCPUs (Intel Xeon).", "r²SCAN+U+rVV10 relaxation in a fixed cell, 11 runs (16 atoms, 9 k-points, spin-polarised, cell with vacuum): from 27 s to 1.9 min (both of those: 5 steps) on 16 vCPUs, summing to 13 min.", "r²SCAN+U+rVV10 single point with band energies, 2 runs (16 atoms, 6 k-points, spin-polarised, cell with vacuum): 1.7 min (bands at 29 k-points) and 2.9 min (bands at 34 k-points) on 16 vCPUs (Intel Xeon).", "Together these used 6.0 vCPU-hours."]}}